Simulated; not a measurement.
{"formula": "CuMnTe4", "space_group": "P2/m", "property": "Bader charges", "method": {"name": "r²SCAN+rVV10, with Bader's analysis of the density", "program": "our DFT code", "known_error": "In our tests on over 100 crystals, our DFT code's and VASP's mean charges of an element differed by 0.01 e in the median, and by about 0.3 e at most, in perchlorates, where our DFT code's match a calculation with all the electrons."}, "notes": ["Sites are numbered by element in the order of the structure's list, and are given only where an element's atoms differ by 0.05 e or more.", "A Bader charge is not an oxidation state: in a salt it's usually smaller, and in an alloy it also counts how the atoms share the space.", "Our own script averages the atoms' charges, and gives any maximum of the density on a bond between two like atoms of a non-metal or metalloid to those atoms.", "Electrons between the atoms, as in an electride, count as an atom's unless the density has a maximum there.", "The values leave out spin–orbit coupling.", "The remaining notes are on the crystal's structure and ground state.", "r²SCAN+rVV10 can give a metal moments that are too large, or that the real one lacks, and can choose the wrong order."], "caution": "The crystal's structure or ground state is in some doubt; see the notes after the results.", "structure": {"cell": {"a": 5.572, "b": 3.956, "c": 7.104, "beta": 91.07}, "sites": [["Cu", "1a", 0, 0, 0], ["Mn", "1f", 0, 0.5, 0.5], ["Te", "2m", 0.3053, 0, 0.3672], ["Te", "2n", 0.2185, 0.5, 0.8475]], "relaxed_in": "r²SCAN+rVV10", "starting_structure": "a calculated one from the Alexandria database"}, "values": {"mean_charges_e": {"Cu": 0.2, "Mn": 0.89, "Te": -0.27}, "charges_of_unlike_sites_e": {"Te1": -0.31, "Te2": -0.23}, "mean_basin_volumes_Å3": {"Cu": 14.3, "Mn": 12.8, "Te": 32.4}}, "ground_state": {"method": "r²SCAN+rVV10", "program": "our DFT code", "energy_above_hull_meV_per_atom": 38, "magnetic_order": "ferromagnetic", "kind_of_order_is_decided_in_this_method": false}, "notes_on_the_results": {"notes": ["The remaining notes are on the crystal's structure and ground state.", "Another structure of this formula, one built by analogy with a form of CuMnSe₄, in space group P2_1/c, lies 17 meV per atom below the crystal.", "The magnetic order is undecided, since the lowest states are too close to rank with confidence."]}, "run_times": {"this_property": ["Our DFT code, r²SCAN+rVV10 single point with Bader charges (6 atoms, 640 k-points, spin-polarised): 54 s on 16 vCPUs (AMD EPYC)."]}}